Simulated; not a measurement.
{"formula": "CaMnTi(PO4)3", "space_group": "Cc", "property": "electric field gradients and quadrupole couplings", "method": {"name": "r²SCAN+U (U = 1.7 eV on Mn and 1.4 eV on Ti)", "program": "dft", "known_error": "In our tests on 74 crystals, none a known magnet or with a U, 83 quadrupole couplings lay typically 10% from the measured ones, but small ones can be far off, and in four salts with nearly degenerate d orbitals Fe's Mössbauer splittings were mostly 1.6 to 3 times too large."}, "notes": ["The gradients are for atoms at rest. Vzz is the tensor's principal value of largest size. A coupling is the size of eQVzz/h, for the isotope's tabulated quadrupole moment Q (Stone, IAEA, INDC(NDS)-0833, 2021). A site's number counts its element's sites in the structure's order.", "The gradients are those of the magnetic state, whose order, uneven filling of the orbitals or slight distortion can give a site a gradient or an asymmetry that the structure's symmetry forbids. Where it makes a site's atoms differ, the largest is given. An NQR line leaves out the hyperfine field of that order, which would split it.", "The remaining notes are on the crystal's structure and ground state.", "In our tests on oxides, the gap in r²SCAN with a U missed measured ones by 0.5 eV on average, and was about as often too wide as too narrow.", "r²SCAN+U can choose the wrong magnetic order, or give one to a crystal that really has none.", "With a U, an order of the d orbitals can distort a crystal far more than it really does."], "caution": "Some of these results are doubtful; see the notes after them.", "structure": {"cell": {"a": 14.721, "b": 8.629, "c": 8.736, "beta": 123.98}, "sites": [["Ca", "4a", 0, 0.2443, 0], ["Mn", "4a", 0.1394, 0.2443, 0.4341], ["Ti", "4a", 0.3457, 0.2515, 0.0526], ["P", "4a", 0.0957, 0.3924, 0.7338], ["P", "4a", 0.2445, 0.0448, 0.2479], ["P", "4a", 0.3866, 0.3956, 0.7403], ["O", "4a", 0.0032, 0.3118, 0.7381], ["O", "4a", 0.083, 0.4335, 0.2304], ["O", "4a", 0.0902, 0.3471, 0.5607], ["O", "4a", 0.1673, 0.1537, 0.2646], ["O", "4a", 0.1719, 0.0385, 0.5678], ["O", "4a", 0.2027, 0.3343, 0.9118], ["O", "4a", 0.2834, 0.3355, 0.5692], ["O", "4a", 0.3079, 0.064, 0.917], ["O", "4a", 0.3319, 0.145, 0.2486], ["O", "4a", 0.3928, 0.3554, 0.9187], ["O", "4a", 0.393, 0.4255, 0.2392], ["O", "4a", 0.4836, 0.3268, 0.7438]], "relaxed_in": "r²SCAN+U (U = 1.7 eV on Mn and 1.4 eV on Ti)", "starting_structure": "a calculated one from the Materials Project"}, "values": {"sites": {"Ca": {"Vzz_1e21_V_per_m2": -5.17, "asymmetry": 0.14, "isotope": "43Ca", "quadrupole_coupling_size_MHz": 5.1, "highest_NQR_line_MHz": 1.09}, "Mn": {"Vzz_1e21_V_per_m2": 6.57, "asymmetry": 0.97, "isotope": "55Mn", "quadrupole_coupling_size_MHz": 52.4, "highest_NQR_line_MHz": 13.9}, "Ti": {"Vzz_1e21_V_per_m2": -0.72, "asymmetry": 0.42, "isotope": "49Ti", "quadrupole_coupling_size_MHz": 4.3, "highest_NQR_line_MHz": 0.905}, "P1": {"Vzz_1e21_V_per_m2": -2.25, "asymmetry": 0.82}, "P2": {"Vzz_1e21_V_per_m2": -2.23, "asymmetry": 0.38}, "P3": {"Vzz_1e21_V_per_m2": 1.6, "asymmetry": 0.95}, "O1": {"Vzz_1e21_V_per_m2": 9.38, "asymmetry": 0.45, "isotope": "17O", "quadrupole_coupling_size_MHz": 5.8, "highest_NQR_line_MHz": 1.68}, "O2": {"Vzz_1e21_V_per_m2": 8.91, "asymmetry": 0.4, "isotope": "17O", "quadrupole_coupling_size_MHz": 5.52, "highest_NQR_line_MHz": 1.61}, "O3": {"Vzz_1e21_V_per_m2": 11.3, "asymmetry": 0.29, "isotope": "17O", "quadrupole_coupling_size_MHz": 6.97, "highest_NQR_line_MHz": 2.06}, "O4": {"Vzz_1e21_V_per_m2": 10.5, "asymmetry": 0.57, "isotope": "17O", "quadrupole_coupling_size_MHz": 6.51, "highest_NQR_line_MHz": 1.85}, "O5": {"Vzz_1e21_V_per_m2": 8.91, "asymmetry": 0.36, "isotope": "17O", "quadrupole_coupling_size_MHz": 5.52, "highest_NQR_line_MHz": 1.62}, "O6": {"Vzz_1e21_V_per_m2": 9.66, "asymmetry": 0.14, "isotope": "17O", "quadrupole_coupling_size_MHz": 5.98, "highest_NQR_line_MHz": 1.79}, "O7": {"Vzz_1e21_V_per_m2": 10.5, "asymmetry": 0.21, "isotope": "17O", "quadrupole_coupling_size_MHz": 6.51, "highest_NQR_line_MHz": 1.93}, "O8": {"Vzz_1e21_V_per_m2": 9.82, "asymmetry": 0.06, "isotope": "17O", "quadrupole_coupling_size_MHz": 6.08, "highest_NQR_line_MHz": 1.82}, "O9": {"Vzz_1e21_V_per_m2": 9.37, "asymmetry": 0.43, "isotope": "17O", "quadrupole_coupling_size_MHz": 5.8, "highest_NQR_line_MHz": 1.68}, "O10": {"Vzz_1e21_V_per_m2": 9.74, "asymmetry": 0.13, "isotope": "17O", "quadrupole_coupling_size_MHz": 6.03, "highest_NQR_line_MHz": 1.8}, "O11": {"Vzz_1e21_V_per_m2": 9.49, "asymmetry": 0.42, "isotope": "17O", "quadrupole_coupling_size_MHz": 5.88, "highest_NQR_line_MHz": 1.71}, "O12": {"Vzz_1e21_V_per_m2": 9.68, "asymmetry": 0.54, "isotope": "17O", "quadrupole_coupling_size_MHz": 5.99, "highest_NQR_line_MHz": 1.71}}}, "ground_state": {"method": "r²SCAN+U", "program": "dft", "energy_above_hull_meV_per_atom": 15, "magnetic_order": "ferromagnetic"}, "notes_on_the_results": {"notes": ["By Löwdin's projections, Mn's d orbitals hold 4.92 electrons, and dxy + dx²−y² − (dxz + dyz)/2 − dz² is +0.42, with z along the axis of Vzz. These counts move charge from anions to cations, so they compare only between sites with like neighbours, and to about 0.03 electron. A positive imbalance makes Vzz more positive, but uneven p orbitals, which aren't counted, often outweigh it.", "Where the asymmetry is near 1, Vzz's sign and axis say little.", "The remaining notes are on the crystal's structure and ground state.", "The crystal's relaxation began in space group R3c with 36 atoms in the primitive cell, and didn't keep that symmetry.", "The gap depends on the magnetic order: on the k-points of the final runs in r²SCAN+U, an order with opposed spins at +3.6 meV per Mn has a gap about 0.4 eV wider than the given order's.", "The electrons with a U may settle in several states, and this is the lowest that a search found in this cell."]}, "run_times": {"this_property": ["r²SCAN+U single point with electric field gradients (36 atoms, 120 k-points, spin-polarised): 2.5 min on 16 vCPUs (AMD EPYC).", "r²SCAN+U single point (36 atoms, 120 k-points, spin-polarised): 2.6 min on 16 vCPUs (AMD EPYC).", "Together these used 82 vCPU-minutes."]}}